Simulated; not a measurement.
{"formula": "Fe2IrAl", "space_group": "F-43m", "property": "Bader charges", "method": {"name": "r²SCAN, with Bader's analysis of the density", "program": "our DFT code", "known_error": "In our tests on over 100 crystals, our DFT code's and VASP's mean charges of an element differed by 0.01 e in the median, and by about 0.3 e at most, in perchlorates, where our DFT code's match a calculation with all the electrons."}, "notes": ["Sites are numbered by element in the order of the structure's list, and are given only where an element's atoms differ by 0.05 e or more.", "A Bader charge is not an oxidation state: in a salt it's usually smaller, and in an alloy it also counts how the atoms share the space.", "Our own script averages the atoms' charges, and gives any maximum of the density on a bond between two like atoms of a non-metal or metalloid to those atoms.", "Electrons between the atoms, as in an electride, count as an atom's unless the density has a maximum there.", "The values leave out spin–orbit coupling.", "The remaining notes are on the crystal's structure and ground state.", "r²SCAN puts the magnetic metals Cr, Fe and Co too low in energy beside many of their compounds, so one that has been made can seem unstable, most of all where that element is among its competing phases.", "r²SCAN can give a metal moments that are too large, or that the real one lacks, and can choose the wrong order."], "structure": {"cell": {"a": 5.894}, "sites": [["Fe", "4a", 0, 0, 0], ["Fe", "4c", 0.25, 0.25, 0.25], ["Ir", "4b", 0.5, 0.5, 0.5], ["Al", "4d", 0.75, 0.75, 0.75]], "relaxed_in": "r²SCAN", "starting_structure": "a calculated one from the Open Quantum Materials Database"}, "values": {"mean_charges_e": {"Fe": 0.2, "Ir": -2.43, "Al": 2.04}, "charges_of_unlike_sites_e": {"Fe1": -0.09, "Fe2": 0.48}, "mean_basin_volumes_Å3": {"Fe": 11.4, "Ir": 23.3, "Al": 5.1}}, "ground_state": {"method": "r²SCAN", "program": "our DFT code", "energy_above_hull_meV_per_atom": 93, "magnetic_order": "ferromagnetic"}, "run_times": {"this_property": ["Our DFT code, r²SCAN single point with Bader charges (4 atoms, 16×16×16 k-mesh, spin-polarised): 23 s on 4 vCPUs (AMD EPYC)."]}}